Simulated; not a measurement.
{"formula": "Y2ScCu2", "space_group": "P4/mbm", "property": "Bader charges", "method": {"name": "r²SCAN, with Bader's analysis of the density", "program": "our DFT code", "known_error": "In our tests on over 100 crystals, our DFT code's and VASP's mean charges of an element differed by 0.01 e in the median, and by about 0.3 e at most, in perchlorates, where our DFT code's match a calculation with all the electrons."}, "notes": ["A Bader charge is not an oxidation state: in a salt it's usually smaller, and in an alloy it also counts how the atoms share the space.", "Our own script averages the atoms' charges, and gives any maximum of the density on a bond between two like atoms of a non-metal or metalloid to those atoms.", "Electrons between the atoms, as in an electride, count as an atom's unless the density has a maximum there.", "The remaining notes are on the crystal's structure and ground state.", "r²SCAN can give a metal moments that are too large, or that the real one lacks, and can choose the wrong order."], "caution": "The crystal's structure or ground state is in some doubt; see the notes after the results.", "structure": {"cell": {"a": 7.707, "c": 3.74}, "sites": [["Y", "4g", 0.1672, 0.6672, 0], ["Sc", "2b", 0, 0, 0.5], ["Cu", "4h", 0.3752, 0.8752, 0.5]], "relaxed_in": "r²SCAN", "starting_structure": "a calculated one from the Alexandria database"}, "values": {"mean_charges_e": {"Y": 1.45, "Sc": 0.78, "Cu": -1.84}, "mean_basin_volumes_Å3": {"Y": 17.8, "Sc": 19.9, "Cu": 27.8}}, "ground_state": {"method": "r²SCAN", "program": "our DFT code", "energy_above_hull_meV_per_atom": 69, "magnetic_order": "ferromagnetic", "kind_of_order_is_decided_in_this_method": false}, "notes_on_the_results": {"notes": ["The remaining notes are on the crystal's structure and ground state.", "Started from a learned potential's guess instead, DFT relaxes the crystal into another form, with space group P4/mbm and 22.05 Å³ per atom, which is 17 meV per atom lower, and which the energy above the hull doesn't count."]}, "run_times": {"this_property": ["Our DFT code, r²SCAN single point with Bader charges (10 atoms, 400 k-points, spin-polarised): 28 s on 16 vCPUs (Intel Xeon)."]}}